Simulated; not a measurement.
{"formula": "Cd2TeSe", "space_group": "P-4m2", "property": "vacancy", "of": {"defect": "Cd vacancy", "charge": 0}, "method": {"name": "r²SCAN+rVV10 supercell, relaxed in a fixed cell", "program": "dft", "known_error": "In 25 pure metals the vacancy's energy was 0.3 eV from the measured one on average and up to 1.1 eV off, and five vacancies other than O's in compounds with a gap were 0.2 to 1.1 eV too low; no alloy or metallic compound was checked, and of magnetic compounds only two oxides, whose O vacancies were 0.3 and 0.9 eV too high."}, "notes": ["It is in a supercell of 64 atoms that repeats every 12.6 Å.", "In the compound the chemical potential of Cd is at most its element's, and wherever it is lower, the vacancy costs less by as much.", "Only the neutral defect was calculated, though in a crystal with a gap a charged one may cost less.", "The values leave out spin–orbit coupling.", "The remaining notes are on the crystal's structure and ground state.", "Without spin–orbit coupling, a narrow gap in r²SCAN+rVV10 of a compound of Sb, Te, Hg or Tl can be too wide as well as too narrow.", "With spin–orbit coupling a gap in r²SCAN+rVV10 is usually too narrow, so it needn't be nearer the real one than the gap without."], "caution": "Some of these results are doubtful; see the notes after them.", "structure": {"cell": {"a": 4.47, "c": 6.284}, "sites": [["Cd", "2g", 0, 0.5, 0.2679], ["Te", "1a", 0, 0, 0], ["Se", "1c", 0.5, 0.5, 0.5]], "relaxed_in": "r²SCAN+rVV10", "starting_structure": "a calculated one from the Materials Project"}, "values": {"formation_energy_with_its_atom_put_in_its_element_eV": 2.92, "element_as": "hcp Cd (space group P6_3/mmc)", "change_of_net_moment_muB": 0.0}, "ground_state": {"method": "r²SCAN+rVV10", "program": "dft", "energy_above_hull_meV_per_atom": 15, "magnetic_order": "none"}, "notes_on_the_results": {"notes": ["With no atom moved, it would take 3.49 eV in a run without spin, and perhaps far less with spin.", "Relaxing moves the nearest atoms: 2 Se by 0.17 Å inwards; 2 Te by 0.65 Å inwards. The only distance that shortens by 0.4 Å or more, to under 3.6 Å, is Te–Te, from 4.47 to 2.82 Å.", "The crystal's gap in r²SCAN+rVV10 is 0.92 eV, and the vacancy leaves no level deep in it, and no free electrons or holes.", "A learned potential (PET-OMat) gave DFT its first guess, and found no other low minimum by pushing the atoms around this vacancy. Three further starting structures for DFT had a new bond between two of the vacancy's anions. One of those gave the lowest form. Also relaxed: the same site from its first guess, 0.10 eV higher (its largest move is Te's 0.45 Å); the same site from a starting structure with bonded anions, 0.33 eV higher (its largest move is Te's 0.98 Å and its shortest new contact is Se–Te at 2.61 Å); the same site from a starting structure with bonded anions, 0.70 eV higher (its largest move is Se's 1.03 Å and its shortest new contact is Se–Se at 2.41 Å)."]}, "run_times": {"this_property": ["The learned potential PET-OMat, relaxations of a supercell with a vacancy (63 atoms, 1 defect position): 46 s on 16 vCPUs (AMD EPYC).", "r²SCAN+rVV10 relaxation in a fixed cell, 8 runs (9 k-points): from 67 s (63 atoms, 5 steps) to 2.8 min (63 atoms, spin-polarised, 6 steps) on 16 vCPUs (AMD EPYC), summing to 15 min.", "r²SCAN+rVV10 single point, 14 runs (63 atoms): from 45 s (9 k-points) to 3.1 min (3×3×3 k-mesh, spin-polarised) on 16 vCPUs (AMD EPYC), summing to 23 min.", "r²SCAN+rVV10 single point, 2 runs (4 atoms): 11 s (144 k-points) and 12 s (432 k-points) on 4 vCPUs (Intel Xeon).", "Together these used 10 vCPU-hours.", "Its runs, timed or not, include those on the perfect crystal, but not any shared ones behind its element's energy."]}}